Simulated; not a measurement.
{"formula": "CaBiO3", "space_group": "R3", "property": "Seebeck coefficient against doping and temperature", "of": {"carriers": "electrons"}, "method": {"name": "Boltzmann equation at a constant relaxation time, on r²SCAN's bands with spin–orbit coupling", "program": "The DFT code and BoltzTraP2 26.3.1", "known_error": "In our only tests with gaps over 1 eV in r²SCAN, on three oxides and TiCoSb, whose gaps reach 2.2 eV, it fell short of all 14 measured coefficients, typically by a third."}, "notes": ["BoltzTraP2 interpolated the bands from 162 k-points that symmetry leaves distinct, and misses further points near the edges by about 1 meV.", "Each mass is that of one parabolic band with as many electrons and the same conductivity or Seebeck coefficient.", "The values without an axis are for grains of all orientations side by side.", "While one sign of carrier conducts, the coefficient depends on how the relaxation time changes with energy, and not on its length. The second set of values has scattering in proportion to the density of states, which in doped crystals missed measurements by more, nearly always falling short, and sometimes had the wrong sign.", "Doping only moves the Fermi level in the static crystal's bands, which is crude at 10²¹ per cm³. Phonon drag and polarons are left out, and whether the crystal can be so doped or so heated isn't calculated.", "The remaining notes are on the crystal's structure and ground state.", "The gap in r²SCAN is typically 20 to 30% too narrow, by our tests."], "caution": "Some of these results are doubtful; see the notes after them.", "structure": {"cell": {"a": 5.881, "c": 14.836}, "sites": [["Ca", "3a", 0, 0, 0], ["Ca", "3a", 0, 0, 0.2218], ["Bi", "3a", 0, 0, 0.5028], ["Bi", "3a", 0, 0, 0.7159], ["O", "9b", 0.0677, 0.3403, 0.7813], ["O", "9b", 0.0711, 0.6801, 0.2821]], "relaxed_in": "r²SCAN", "starting_structure": "a calculated one from the Open Quantum Materials Database"}, "values": {"net_doping_per_cm3": [1e+18, 1e+19, 1e+20, 1e+21], "seebeck_coefficient_microvolt_per_K": {"300 K": [-782, -583, -385, -189], "600 K": [-817, -619, -420, -218], "900 K": [-826, -627, -428, -226]}, "seebeck_coefficient_with_scattering_by_density_of_states_microvolt_per_K": {"300 K": [-744, -546, -349, -167], "600 K": [-834, -636, -438, -244], "900 K": [-861, -663, -464, -266]}, "seebeck_coefficient_by_axis_microvolt_per_K": {"a": {"300 K": [-779, -580, -382, -185], "600 K": [-814, -615, -416, -215], "900 K": [-823, -624, -426, -223]}, "c": {"300 K": [-792, -593, -396, -202], "600 K": [-827, -629, -430, -228], "900 K": [-833, -634, -436, -233]}}, "conductivity_over_relaxation_time_1e18_per_ohm_m_s": {"300 K": [0.004, 0.04, 0.4, 3.7], "600 K": [0.0027, 0.027, 0.27, 2.6], "900 K": [0.0021, 0.021, 0.21, 1.9]}, "conductivity_over_relaxation_time_by_axis_1e18_per_ohm_m_s": {"a": {"300 K": [0.0046, 0.046, 0.45, 4.2], "600 K": [0.003, 0.03, 0.3, 2.8], "900 K": [0.0023, 0.023, 0.23, 2.1]}, "c": {"300 K": [0.0028, 0.028, 0.28, 2.7], "600 K": [0.0021, 0.021, 0.21, 2.0], "900 K": [0.0017, 0.017, 0.17, 1.6]}}, "fermi_level_above_the_conduction_band_bottom_eV": {"300 K": [-0.18, -0.12, -0.06, 0.01], "600 K": [-0.41, -0.29, -0.17, -0.04], "900 K": [-0.65, -0.47, -0.29, -0.1]}, "conductivity_mass_in_electron_masses": {"300 K": [7.0, 7.1, 7.1, 7.7], "600 K": [10, 10, 10, 11], "900 K": [14, 14, 14, 15]}, "seebeck_mass_in_electron_masses": {"300 K": [9.3, 9.3, 9.3, 8.7], "600 K": [6.1, 6.1, 6.1, 5.6], "900 K": [4.4, 4.4, 4.3, 4.0]}, "highest_power_factor_over_relaxation_time_1e10_W_per_m_K2_s": {"300 K": 13, "600 K": 12, "900 K": 9.9}, "doping_at_that_power_factor_per_cm3": {"300 K": 1e+21, "600 K": 1e+21, "900 K": 1e+21}, "seebeck_coefficient_at_that_power_factor_microvolt_per_K": {"300 K": -189, "600 K": -218, "900 K": -226}, "gap_of_these_bands_eV": 2.22}, "ground_state": {"method": "r²SCAN", "program": "dft", "energy_above_hull_meV_per_atom": 0, "magnetic_order": "none"}, "notes_on_the_results": {"notes": ["The electrons are so heavy that they may hop rather than move in bands, which the calculation assumes.", "The bands have a gap of 2.22 eV, against a gap of 2.26 eV without spin–orbit coupling.", "Within 0.3 eV of their bottom, the conduction bands have minima at a point near k = (0.14, 0.39, 0.93) (6 valleys, in one spin–orbit branch) and at the zone-boundary point k = (0, 0.5, 1) (3 valleys, in one spin–orbit branch, 0.02 eV higher). Here k is in the reciprocal axes of the conventional cell. Valleys with a barrier of under 15 meV between them count as one. Where the coupling parts the spins, a valley that is named for a point may lie beside it.", "The highest power factor is sought among the dopings of 10¹⁷ to 10²¹ per cm³ that give the coefficient the carriers' own sign, and leave the Fermi level within 0.5 eV of the gap. At 300, 600 and 900 K it is still rising at one of those limits."]}, "run_times": {"this_property": ["r²SCAN+SOC single point with band energies, 2 runs (10 atoms, 4×4×4 k-mesh): 23 s (bands at 56 k-points) and 32 s (bands at 146 k-points) on 16 vCPUs (Intel Xeon).", "BoltzTraP2, band interpolation and Boltzmann transport (10 atoms, 10 bands, 162 irreducible k-points): 7 s on 4 vCPUs (AMD EPYC).", "BoltzTraP2, band interpolation and search for valleys (10 atoms, 10 bands, 162 irreducible k-points): 3 s on 4 vCPUs (AMD EPYC).", "Together these used 15 vCPU-minutes."]}}